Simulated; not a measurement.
{"formula": "CaNi3Ga2", "space_group": "P6/mmm", "property": "Bader charges", "method": {"name": "r²SCAN, with Bader's analysis of the density", "program": "our DFT code", "known_error": "In our tests on over 100 crystals, our DFT code's and VASP's mean charges of an element differed by 0.01 e in the median, and by about 0.3 e at most, in perchlorates, where our DFT code's match a calculation with all the electrons."}, "notes": ["A Bader charge is not an oxidation state: in a salt it's usually smaller, and in an alloy it also counts how the atoms share the space.", "Our own script averages the atoms' charges, and gives any maximum of the density on a bond between two like atoms of a non-metal or metalloid to those atoms.", "Electrons between the atoms, as in an electride, count as an atom's unless the density has a maximum there."], "values": {"mean_charges_e": {"Ca": 1.38, "Ni": -0.46, "Ga": 0.0}, "mean_basin_volumes_Å3": {"Ca": 13.1, "Ni": 15.5, "Ga": 14.6}}, "structure": {"cell": {"a": 5.219, "c": 3.763}, "sites": [["Ca", "1a", 0, 0, 0], ["Ni", "3g", 0.5, 0, 0.5], ["Ga", "2c", "1/3", "2/3", 0]], "relaxed_in": "r²SCAN", "starting_structure": "a calculated one from the Open Quantum Materials Database"}, "ground_state": {"method": "r²SCAN", "program": "our DFT code", "energy_above_hull_meV_per_atom": 0, "magnetic_order": "none"}, "run_times": {"this_property": ["Our DFT code, r²SCAN single point with Bader charges (6 atoms, 1,300 k-points): 20 s on 4 vCPUs (AMD EPYC)."]}}